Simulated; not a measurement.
{"formula": "Ca2AlVO5", "space_group": "Cm", "property": "piezoelectric response", "method": {"name": "r²SCAN+U (U = 1 eV on V), from the Berry phases and stresses of strained cells, the Born charges and the vibrations at Γ, at 0 K, with those charges from Berry phases, and with the electronic permittivity in HSE06, in its magnetic order", "program": "dft", "known_error": "In our tests of r²SCAN on three crystals like wurtzite, d₃₃ was 2 to 20% from the measured one, and a soft crystal's coefficients, or those whose electrons' and atoms' parts largely cancel, can be much further off; none of those tests was on a magnet."}, "notes": ["Perturbation theory here doesn't take r²SCAN with spin, so the electronic permittivity, on which k² and g rest in part, is HSE06's. In our tests HSE06's electronic permittivity was 5% below the measured one in MnO, and 7 to 25% below PBEsol+U's in four oxides.", "The coefficients are the independent ones of one domain, in Voigt's notation, with x along a and y in the plane of a and b. e is for a held strain, and d for a free crystal. Both change sign in the inverted crystal.", "The remaining notes are on the crystal's structure and ground state.", "In our tests on oxides, the gap in r²SCAN with a U missed measured ones by 0.5 eV on average, and was about as often too wide as too narrow.", "r²SCAN+U can choose the wrong magnetic order, or give one to a crystal that really has none.", "With a U, an order of the d orbitals can distort a crystal far more than it really does."], "structure": {"cell": {"a": 7.719, "b": 14.328, "c": 5.347, "beta": 133.24}, "sites": [["Ca", "4b", 0, 0.1401, 0], ["Ca", "4b", 0.0642, 0.3597, 0.0596], ["Al", "2a", 0.1082, 0, 0.5714], ["Al", "2a", 0.4564, 0, 0.418], ["V", "4b", 0.0321, 0.25, 0.5405], ["O", "2a", 0.1805, 0, 0.3136], ["O", "2a", 0.3828, 0, 0.0157], ["O", "4b", 0.1033, 0.3961, 0.6323], ["O", "4b", 0.2798, 0.2351, 0.536], ["O", "4b", 0.2844, 0.2343, 0.0403], ["O", "4b", 0.4603, 0.3959, 0.4878]], "relaxed_in": "r²SCAN+U (U = 1 eV on V)", "starting_structure": "a calculated one from the Materials Project"}, "values": {"largest_longitudinal_e_C_per_m2": 0.47, "largest_longitudinal_d_pC_per_N": 2.9, "largest_shear_d_pC_per_N": 6.1, "size_of_hydrostatic_d_pC_per_N": 2.0, "largest_longitudinal_g_mV_m_per_N": 27.7, "largest_thickness_coupling_k2_percent": 1.0, "largest_shear_thickness_coupling_k2_percent": 2.1, "largest_clamped_film_e31f_C_per_m2": 0.86, "largest_harvesting_figure_GPa": 4.2, "e_C_per_m2": {"e11": -0.16, "e12": -0.53, "e13": 0.1, "e15": -0.29, "e24": 0.22, "e26": -0.22, "e31": 0.02, "e32": 0.53, "e33": 0.04, "e35": 0.3}, "d_pC_per_N": {"d11": -0.4, "d12": -2.5, "d13": 1.5, "d15": -2.9, "d24": 3.7, "d26": -3.6, "d31": -0.6, "d32": 2.4, "d33": -0.5, "d35": 3.1}, "elastic_constants_GPa": {"C11": 258, "C12": 84.5, "C13": 107, "C22": 235, "C23": 89.6, "C33": 252, "C44": 69.7, "C55": 87.0, "C66": 70.8, "C15": 4.3, "C25": 16.8, "C35": 2.8, "C46": 8.9}}, "ground_state": {"method": "r²SCAN+U", "program": "dft", "energy_above_hull_meV_per_atom": 0, "magnetic_order": "antiferromagnetic"}, "notes_on_the_results": {"notes": ["The longitudinal e is largest in size along (x, y, z) = (−0.40, 0.86, 0.32), at +0.47 C/m². Of that, −0.08 comes from the electrons with the atoms held, and +0.55 from the atoms' shifts.", "A plate's most nearly longitudinal thickness vibration has a coupling k² of up to 1.0%, with the plate's normal along (x, y, z) = (−0.37, 0.87, 0.33). Along it, the static permittivity with the cell held is 11.7, and the stiffness against stretching is 221 GPa. A shear thickness vibration's k² is up to 2.1%, with the normal along (x, y, z) = (−0.64, 0.54, 0.55). Its motion is along (x, y, z) = (0.24, 0.89, −0.39), with an e of 0.51 C/m² in size and a stiffness at zero field of 82.5 GPa. The static permittivity along that normal is 16.5.", "In a film that its substrate holds in the plane, the transverse coefficient e₃₁,f, which is the charge on its faces for a stretch in the plane, is up to 0.86 C/m² in size, with the film's normal along c, which is (x, y, z) = (−0.69, 0.00, 0.73). With that normal, e₃₁,f is +0.86 C/m² for a stretch along (x, y, z) = (0.00, 1.00, 0.00), against +0.60 for one across that. Of the +0.86, −0.14 comes from the electrons with the atoms held, and +1.00 from the atoms' shifts, to which the vibration at 130 cm⁻¹ (47% Ca and 43% O, by kinetic energy) gives +0.51. The harvesting figure e₃₁,f²/ε is up to 4.2 GPa, with the normal along c, which is (x, y, z) = (−0.69, 0.00, 0.73), where the film's relative permittivity is 19.5.", "In size, the largest longitudinal d is 2.9 pC/N, along (x, y, z) = (−0.64, 0.00, 0.77). The largest voltage coefficient g of a plate with electrodes on its faces, which is d over the free crystal's permittivity, both along its normal, is 27.7 mV m/N, along (x, y, z) = (−0.32, 0.90, 0.29). The largest shear coefficient of any cut is 6.1 pC/N in size, with the field along (x, y, z) = (−0.61, 0.51, 0.61), and the shear in a plane that contains the field. The hydrostatic coefficient, which is the polarisation that an equal pressure on all sides gives, is 2.0 pC/N in size.", "For comparison, the crystal was relaxed again and calculated wholly in PBEsol, with a U of 2.4 eV on V. Its volume there is 1.0% smaller. Its gap on the k-mesh is then 1.33 eV. That gives a largest longitudinal e of 0.51 C/m² and d of 3.8 pC/N. That relaxation, and any run in PBEsol with phonons or Berry phases, count in this record's times, but not in its values.", "The remaining notes are on the crystal's structure and ground state.", "The crystal's relaxation began in space group Ima2 with 18 atoms in the primitive cell, and didn't keep that symmetry."]}, "run_times": {"this_property": ["r²SCAN+U finite-difference Γ-point phonons with their ground state (36 atoms, 60 k-points, spin-polarised): 30 min on 16 vCPUs (AMD EPYC).", "r²SCAN+U single point with Berry-phase polarisation, 68 runs (36 atoms, 5×5×5 k-mesh, spin-polarised): 31 s to 4.3 min each on 16 vCPUs, summing to 2.6 h.", "HSE06 single point (36 atoms, 16 k-points, spin-polarised): 10 min on 16 vCPUs (AMD EPYC).", "HSE06 DFPT permittivity and Born charges with their ground state (36 atoms, 16 k-points, further k-points of its own for the field's response, spin-polarised): 6.8 min on 32 vCPUs (AMD EPYC).", "PBEsol+U single point, 2 runs (36 atoms, 3×3×3 k-mesh, spin-polarised): 36 to 37 s each on 4 vCPUs (AMD EPYC).", "PBEsol+U single point (36 atoms, 90 k-points, spin-polarised): 43 s on 16 vCPUs (AMD EPYC).", "PBEsol+U search for the lowest filling of the orbitals (36 atoms, 6 k-points, spin-polarised, light settings): 95 s on 4 vCPUs (AMD EPYC).", "PBEsol+U relaxation (36 atoms, 3×3×3 k-mesh, spin-polarised, 5 steps): 23 s on 16 vCPUs (AMD EPYC).", "PBEsol+U single point with band energies, 3 runs (36 atoms, 90 k-points, spin-polarised): from 58 s (bands at 30 k-points) to 75 s (bands at 46 k-points) on 16 vCPUs (AMD EPYC), summing to 3.3 min.", "PBEsol+U DFPT Γ-point phonons, permittivity and Born charges with their ground state (36 atoms, 60 k-points, further k-points of its own for the field's response, spin-polarised): 12 min on 16 vCPUs (AMD EPYC).", "PBEsol+U single point with Berry-phase polarisation, 9 runs (36 atoms, 5×5×5 k-mesh, spin-polarised): 62 s to 3.1 min each on 16 vCPUs, summing to 16 min.", "Together these used 64 vCPU-hours."]}}